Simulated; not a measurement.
{"film": "amorphous InGaZnO₄", "defect": "one added H", "series": "Added H atoms in amorphous InGaZnO₄, from site to site", "method": "Plane-wave PAW DFT in our DFT code, at the one k-point (¼, ¼, ¼) and at the film's own fixed lattice. r²SCAN found the structures, with the middle of a smooth cutoff at 330 eV in the searches and then at 540 eV. HSE06, DD-PBE0 and HISS are single points at those structures, at 510 eV. DD-PBE0 has 1/ε∞ = 0.276 of exact exchange, by the film's calculated ε∞, and HISS is a double range-separated hybrid. An even number of electrons was relaxed without spin, and then tested for a lower magnetic state in r²SCAN, but in the hybrids only at saddles with a narrow gap. \"HSE06, relaxed\" is no single point, but has each structure converged again in HSE06. At each charge DFT relaxed starting structures about the site, and for a full shell that stayed there a learned potential proposed more. The lowest form at the site was taken, which needn't be the lowest in the cell. Where hops were searched, it then settled, step by step, into any lower minimum that it reaches with its electrons kept, either over less than 0.2 eV or, if that minimum is no hop away, by a way no higher than its lowest hop. Values are for the settled form unless they say otherwise. H was searched throughout one sphere, of radius 3.5 Å about an O, so its forms lie at different places. At +1 it's a hydroxyl. At −1 it was searched as H⁻ on metal, and separately as a hydroxyl beside two electrons that metals trap within 4.2 Å of the H, and a level takes the lower of those in each method unless it says otherwise. That second search mostly began by drawing two metals together as the O between them made way. It had no learned potential, hops or settling, so how fast its form arises is unknown, and charge 0 wasn't started from it. A hop moves an O or H by over 1.5 Å to another site, or changes what an H is bonded to. It keeps any trapped electrons at every minimum and saddle on its way, and in r²SCAN has a barrier back of at least 0.15 eV. Its barrier is r²SCAN's highest saddle over the start, with no zero-point energy or correction for images. Where it has several, those within 0.1 eV of that one were tested too, and some lower ones, as where its prefactor is large. Its rate adds the waiting time over any of them that lengthens the wait by a quarter or more in some method. An untested one may still be the slowest. A rate is along that one way, and counts no time in any minimum but the start. A hop's end may fall further. A single hop may be undone, so these aren't the activation energies of diffusion. Climbing-image nudged elastic bands (NEBs) ran towards the likeliest neighbouring minima. A saddle was sought at each hump, and any that converged was relaxed down both sides, until saddles, or NEBs with no hump, joined the two ends, or a few rounds had run. The lowest hops found are given, with each sort of end in turn. Rates are from harmonic transition-state theory with quantum modes and no thermal expansion, times Skodje and Truhlar's tunnelling factor for a parabolic barrier. A prefactor is one saddle's rate divided by exp(−barrier/kT), so it includes the zero-point energy, which the barrier leaves out. Every method's rate has r²SCAN's prefactor, in which any other mode within 15 cm⁻¹ of zero counts as 15. The modes are the whole cell's, at the lower cutoff. Structures and charges are r²SCAN's. In, Ga and Zn count as bonded to O within 2.65, 2.35 and 2.5 Å, and to H within 2.45, 2.2 and 2.25. A bond to O is broken or made if it passes that by 0.15 Å on both sides. Coordinates are in Å from the O, the vacant site, the H or the middle of two H.", "film's_making": "The film is modelled by 8 cubic, periodic and stoichiometric cells of 168 atoms, with no surface and no hydrogen of their own. A learned potential cooled each from a melt, at 10 K/ps from 1,900 to 700 K, at no pressure. r²SCAN relaxed the cells to zero pressure, though a cube keeps a shear stress of about 1 GPa, and aged them: it put a vacancy (neutral, and +2) or a proton at each O, or a hydride beside each metal atom, relaxed, undid that and relaxed again, and kept any form that was over 0.04 eV lower with no O–O or metal–metal bond. A wider search can still find lower ones. A sputtered or ALD film isn't made so, and its structure may differ.", "known_errors": "At 34 sites r²SCAN's search was repeated with twice the effort and another seed. Of their 50 lowest barriers, 37 stayed within 0.05 eV. The rest moved by a median of 24%, and three several-fold, mostly as the defect began in another form. At the full cutoff and with opposite finite differences, 12 hops' r²SCAN prefactors moved by 0.08 of a decade (root mean square; 20%), but the harmonic approximation itself wasn't tested. Converged again in cells eight times as large, in r²SCAN at the lower cutoff, 61 barriers moved by 0.10 eV (root mean square; 12% of their mean), and most where the defect rearranges the film widely. Nine more had saddles whose filled level lay over r²SCAN's conduction edge or within 0.3 eV of it, and at least four of those ionised. Even with their electrons kept at the defect, the nine fell by 25% on average (17% in HSE06 at those structures), and two by over 75%. At the same structures, 31 r²SCAN barriers differed in VASP by 0.05 eV (root mean square; 6%). Against the RPA at the same structures, 36 barriers of defects with H were on average 12% lower in r²SCAN, and 7 to 8% in HSE06 and DD-PBE0, while HISS's scattered by 12%. For 24 of bare vacancies, the root mean square difference was 5% in HSE06 and DD-PBE0, 10% in r²SCAN and 14% in HISS. ", "lab_check": "We found no measurement of single hops in a film, or of H⁻'s, so only H⁺'s long-range diffusion was tested. For H⁺ in crystalline In₂O₃, HSE06's diffusivity at 450 °C was 6 times the measured one, within our bar of 30 times, but its activation energy was 44% (0.21 eV) too high, which misses our bar of 25%. In amorphous InGaZnO₄, HSE06's diffusivity (a geometric mean of eight cells) was off from four measured ones by a factor of 12 (from the logarithms' root mean square), within the bar of 30, being about 12 times too low at 100 °C and 19 times too high at 400. Its activation energy was 54% (0.44 eV) over the slope through those four, which misses the bar of 25%, and the other methods' were 46 to 68% over. The search was widened after the first comparison, in which HSE06 had a factor of 14 and 61%. The four are from one study, by way of a later paper's figure, of films rich in H whose ratio we took to be 1:1:1, and don't lie on one line: deuterium's slope up to 200 °C is 0.89 eV, and H's from 300 °C is 1.29. In crystalline ZnO, where we set no bar as measured slopes disagree, HSE06's diffusivity at 300 °C was about 85 times two measured ones, which traps may lower. Models of films' anneals and transistors' drift that were built on like calculations have missed their tests against measurements.", "cell": {"atoms": "In24 Ga24 Zn24 O96", "side_Å": 12.75, "film's_density_g/cm³": 5.84}, "site": "cell 6, site 149, an O that was chosen at random, apart from its cell's others", "charges": [{"charge": "+1", "start": {"hydrogen_is": "a hydroxyl", "hydrogen": [{"nearest_O_Å": 0.983, "next_O_Å": 1.7, "between_those_O_Å": 2.66, "nearest_O's_metals": "Zn at 1.96 Å (4 O), Zn at 2.14 Å (5 O), Ga at 2.30 Å (6 O)", "Bader_charge_e": 0.61}]}, "search": "19 relaxations at neighbouring places, 28 NEBs and 34 saddles", "hops": [{"hop": "the proton moves to another O", "saddles_on_the_way": 3, "H_moves_Å": [3.11], "film's_change": {"furthest_move": "O by 1.15 Å", "move_over_0.5_Å": "1 O, 1 Ga and 1 Zn", "bonds_broken": "1 Ga–O and 1 Zn–O", "bonds_made": "1 Ga–O and 1 Zn–O"}, "saddle": {"its_unstable_mode_moves_most": "H", "hydrogen": [{"nearest_O_Å": 1.215, "next_O_Å": 1.23, "between_those_O_Å": 2.43, "nearest_O's_metals": "Ga at 1.85 Å (4 O), Zn at 1.89 Å (4 O)", "Bader_charge_e": 0.62}], "atoms_within_3.5_Å_of_the_moving_H_xyz": "H 0.00 0.00 0.00; O -1.09 0.23 0.49; O 1.03 -0.02 -0.68; Zn -1.81 0.41 -1.25; Zn 2.37 -0.93 0.56; In 1.68 2.00 -0.09; Ga -1.84 -0.11 2.15; Zn 1.40 -1.29 -2.20; O 2.25 0.85 1.67; O -0.17 3.01 0.38; O -0.69 -3.08 0.36; O -2.22 -1.32 -2.07; O -1.24 1.80 -2.52; O -0.50 -0.83 3.20; O 1.83 -1.83 2.21; O 2.11 -2.62 -0.58", "imaginary_wavenumber_cm⁻¹": 880}, "end": {"hydrogen_is": "a hydroxyl", "hydrogen": [{"nearest_O_Å": 0.985, "next_O_Å": 1.92, "between_those_O_Å": 2.84, "nearest_O's_metals": "Zn at 2.09 Å (5 O), Zn at 2.10 Å (5 O), In at 2.25 Å (6 O)", "Bader_charge_e": 0.6}]}, "end_over_the_start_eV": {"r²SCAN": 0.52, "HSE06": 0.49, "DD-PBE0": 0.48, "HISS": 0.44, "HSE06, relaxed": 0.49}, "barrier_eV": {"r²SCAN": 0.73, "HSE06": 0.73, "DD-PBE0": 0.74, "HISS": 0.76, "HSE06, relaxed": 0.73}, "barrier's_range_across_methods": {"eV": 0.03, "percent_of_their_mean": 4}, "zero-point_change_eV": -0.1, "rates": {"100 °C": {"prefactor_THz": 69.0, "log10_of_the_rate_per_second": {"r²SCAN": 4.0, "HSE06": 4.0, "DD-PBE0": 3.8, "HISS": 3.6, "HSE06, relaxed": 4.0}, "range_in_decades": 0.4, "H's_rate_over_D's": 4.3}, "250 °C": {"prefactor_THz": 24.0, "log10_of_the_rate_per_second": {"r²SCAN": 6.4, "HSE06": 6.4, "DD-PBE0": 6.2, "HISS": 6.1, "HSE06, relaxed": 6.3}, "range_in_decades": 0.3, "H's_rate_over_D's": 2.9}, "400 °C": {"prefactor_THz": 13.0, "log10_of_the_rate_per_second": {"r²SCAN": 7.7, "HSE06": 7.7, "DD-PBE0": 7.6, "HISS": 7.5, "HSE06, relaxed": 7.7}, "range_in_decades": 0.2, "H's_rate_over_D's": 2.3}}}, {"hop": "the proton moves to another O", "saddles_on_the_way": 1, "H_moves_Å": [2.7], "film's_change": {"furthest_move": "Ga by 1.00 Å", "move_over_0.5_Å": "1 Ga, 1 Zn and 1 O", "bonds_broken": "1 Ga–O and 2 Zn–O", "bonds_made": "1 Ga–O and 1 Zn–O"}, "saddle": {"its_unstable_mode_moves_most": "H", "hydrogen": [{"nearest_O_Å": 1.202, "next_O_Å": 1.27, "between_those_O_Å": 2.47, "nearest_O's_metals": "Ga at 1.95 Å (5 O), Ga at 1.99 Å (5 O), In at 2.22 Å (5 O)", "Bader_charge_e": 0.6}], "atoms_within_3.5_Å_of_the_moving_H_xyz": "H 0.00 0.00 0.00; O -0.81 0.22 -0.86; O 0.70 -0.26 1.03; Ga -1.73 1.04 0.65; Zn 1.94 -1.00 -0.24; O 1.60 0.84 -1.67; In -1.43 -1.91 -0.73; O -0.41 2.39 0.68; O 0.70 -2.21 -1.18; Zn 1.29 2.26 -0.34; Ga -0.25 0.98 -2.62; O -2.62 -0.87 0.68; Ga 0.71 -0.85 2.82; Zn 0.66 2.04 2.24; O -2.01 0.97 2.55", "imaginary_wavenumber_cm⁻¹": 1063}, "end": {"hydrogen_is": "a hydroxyl", "hydrogen": [{"nearest_O_Å": 0.98, "next_O_Å": 1.92, "between_those_O_Å": 2.56, "nearest_O's_metals": "Ga at 2.02 Å (5 O), Ga at 2.05 Å (5 O), In at 2.26 Å (5 O)", "Bader_charge_e": 0.61}]}, "end_over_the_start_eV": {"r²SCAN": 0.78, "HSE06": 0.81, "DD-PBE0": 0.82, "HISS": 0.85, "HSE06, relaxed": 0.81}, "barrier_eV": {"r²SCAN": 1.33, "HSE06": 1.39, "DD-PBE0": 1.42, "HISS": 1.5, "HSE06, relaxed": 1.38}, "barrier's_range_across_methods": {"eV": 0.18, "percent_of_their_mean": 13}, "zero-point_change_eV": -0.12, "rates": {"100 °C": {"prefactor_THz": 1300.0, "log10_of_the_rate_per_second": {"r²SCAN": -2.8, "HSE06": -3.6, "DD-PBE0": -4.0, "HISS": -5.1, "HSE06, relaxed": -3.5}, "range_in_decades": 2.4, "H's_rate_over_D's": 5.4}, "250 °C": {"prefactor_THz": 340.0, "log10_of_the_rate_per_second": {"r²SCAN": 1.8, "HSE06": 1.2, "DD-PBE0": 0.9, "HISS": 0.1, "HSE06, relaxed": 1.2}, "range_in_decades": 1.7, "H's_rate_over_D's": 3.1}, "400 °C": {"prefactor_THz": 170.0, "log10_of_the_rate_per_second": {"r²SCAN": 4.3, "HSE06": 3.8, "DD-PBE0": 3.6, "HISS": 3.0, "HSE06, relaxed": 3.9}, "range_in_decades": 1.3, "H's_rate_over_D's": 2.4}}}, {"hop": "the proton moves to another O", "saddles_on_the_way": 2, "H_moves_Å": [4.25], "film's_change": {"furthest_move": "Ga by 1.05 Å", "move_over_0.5_Å": "1 Ga and 1 O", "bonds_broken": "1 Ga–O", "bonds_made": "1 Ga–O"}, "saddle": {"its_unstable_mode_moves_most": "H", "hydrogen": [{"nearest_O_Å": 0.975, "next_O_Å": 2.01, "between_those_O_Å": 2.91, "nearest_O's_metals": "Ga at 1.95 Å (5 O), Zn at 1.99 Å (4 O)", "Bader_charge_e": 0.52}], "atoms_within_3.5_Å_of_the_moving_H_xyz": "H 0.00 0.00 0.00; O -0.36 0.69 -0.59; Zn 1.46 -0.01 1.29; O 1.08 -1.66 0.34; Ga -1.84 -0.57 -0.74; Zn 1.34 0.85 -1.63; O -1.98 -0.54 1.25; O 2.68 0.71 -0.08; O -1.16 -1.22 -2.35; O 0.41 -0.89 2.85; Zn 1.75 -2.23 -1.37; Ga 0.71 -2.49 1.98; O 1.57 -0.68 -2.80; O 1.83 1.61 2.31", "imaginary_wavenumber_cm⁻¹": 422}, "end": {"hydrogen_is": "a hydroxyl", "hydrogen": [{"nearest_O_Å": 0.998, "next_O_Å": 1.8, "between_those_O_Å": 2.76, "nearest_O's_metals": "Ga at 2.01 Å (5 O), Zn at 2.05 Å (4 O), Zn at 2.12 Å (5 O)", "Bader_charge_e": 0.62}]}, "end_over_the_start_eV": {"r²SCAN": 0.06, "HSE06": 0.08, "DD-PBE0": 0.09, "HISS": 0.09, "HSE06, relaxed": 0.07}, "barrier_eV": {"r²SCAN": 1.5, "HSE06": 1.52, "DD-PBE0": 1.52, "HISS": 1.54, "HSE06, relaxed": 1.52}, "barrier's_range_across_methods": {"eV": 0.05, "percent_of_their_mean": 3}, "zero-point_change_eV": 0.0, "rates": {"100 °C": {"prefactor_THz": 6.9, "log10_of_the_rate_per_second": {"r²SCAN": -7.4, "HSE06": -7.7, "DD-PBE0": -7.8, "HISS": -8.0, "HSE06, relaxed": -7.7}, "range_in_decades": 0.6, "H's_rate_over_D's": 1.3}, "250 °C": {"prefactor_THz": 7.2, "log10_of_the_rate_per_second": {"r²SCAN": -1.6, "HSE06": -1.8, "DD-PBE0": -1.8, "HISS": -2.0, "HSE06, relaxed": -1.8}, "range_in_decades": 0.4, "H's_rate_over_D's": 1.3}, "400 °C": {"prefactor_THz": 7.5, "log10_of_the_rate_per_second": {"r²SCAN": 1.7, "HSE06": 1.5, "DD-PBE0": 1.5, "HISS": 1.3, "HSE06, relaxed": 1.5}, "range_in_decades": 0.3, "H's_rate_over_D's": 1.3}}}]}, {"charge": "−1", "start": {"hydrogen_is": "H on metal", "hydrogen": [{"nearest_O_Å": 2.388, "its_metals": "Ga at 1.57 Å (4 O)", "Bader_charge_e": -0.44}]}, "search": "41 relaxations at neighbouring places, 17 NEBs and 29 saddles", "ionising": "It can give electrons to the conduction band, as it becomes a hydroxyl. In r²SCAN the lowest such way found has its top 1.38 eV over the start. That is only an upper bound, and has no rate, since the band lies well over its true edge at this k-point.", "hops": [{"hop": "H moves among the metals", "saddles_on_the_way": 2, "H_moves_Å": [4.06], "film's_change": {"furthest_move": "Zn by 1.71 Å", "move_over_0.5_Å": "2 Zn and 1 O", "bonds_broken": "3 Zn–O", "bonds_made": "1 In–O"}, "saddle": {"its_unstable_mode_moves_most": "H", "hydrogen": [{"nearest_O_Å": 2.349, "its_metals": "Zn at 1.58 Å (3 O)", "Bader_charge_e": -0.42}], "atoms_within_3.5_Å_of_the_moving_H_xyz": "H 0.00 0.00 0.00; Zn -1.31 0.59 0.66; O 1.71 1.44 0.72; Ga 1.11 -1.65 -1.29; O -0.85 -1.48 -1.81; Ga 1.05 0.88 2.30; In 0.90 2.54 -0.82; O 0.66 -2.79 0.18; O -2.78 -0.69 0.37; O -0.85 1.06 2.55; O 1.45 -0.13 -2.50; Zn 0.61 -2.12 1.99; Zn 3.05 0.50 -0.28; In -0.54 0.16 -3.12; O -2.57 1.90 -0.07; O -0.48 2.16 -2.34; O 2.86 -1.41 -0.52; O 1.86 -0.70 2.63; Ga -2.54 -1.92 -1.13", "imaginary_wavenumber_cm⁻¹": 70}, "end": {"hydrogen_is": "H on metal", "hydrogen": [{"nearest_O_Å": 2.344, "its_metals": "Zn at 1.66 Å (4 O), Zn at 1.70 Å (4 O)", "Bader_charge_e": -0.43}]}, "end_over_the_start_eV": {"r²SCAN": 0.74, "HSE06": 0.79, "DD-PBE0": 0.81, "HISS": 0.86, "HSE06, relaxed": 0.79}, "barrier_eV": {"r²SCAN": 1.02, "HSE06": 1.07, "DD-PBE0": 1.07, "HISS": 1.08, "HSE06, relaxed": 1.07}, "barrier's_range_across_methods": {"eV": 0.06, "percent_of_their_mean": 5}, "zero-point_change_eV": -0.02, "rates": {"100 °C": {"prefactor_THz": 17.0, "log10_of_the_rate_per_second": {"r²SCAN": -0.6, "HSE06": -1.2, "DD-PBE0": -1.3, "HISS": -1.4, "HSE06, relaxed": -1.3}, "range_in_decades": 0.8, "H's_rate_over_D's": 1.3}, "250 °C": {"prefactor_THz": 16.0, "log10_of_the_rate_per_second": {"r²SCAN": 3.3, "HSE06": 2.9, "DD-PBE0": 2.8, "HISS": 2.8, "HSE06, relaxed": 2.9}, "range_in_decades": 0.5, "H's_rate_over_D's": 1.2}, "400 °C": {"prefactor_THz": 15.0, "log10_of_the_rate_per_second": {"r²SCAN": 5.5, "HSE06": 5.2, "DD-PBE0": 5.1, "HISS": 5.1, "HSE06, relaxed": 5.1}, "range_in_decades": 0.4, "H's_rate_over_D's": 1.2}}}, {"hop": "H moves among the metals", "saddles_on_the_way": 1, "H_moves_Å": [3.1], "film's_change": {"furthest_move": "O by 1.80 Å", "move_over_0.5_Å": "2 O", "bonds_broken": "3 In–O and 1 Ga–O", "bonds_made": "1 In–O and 2 Ga–O"}, "saddle": {"its_unstable_mode_moves_most": "H", "hydrogen": [{"nearest_O_Å": 2.192, "its_metals": "In at 1.71 Å (5 O)", "Bader_charge_e": -0.34}], "atoms_within_3.5_Å_of_the_moving_H_xyz": "H 0.00 0.00 0.00; In -0.68 0.11 1.56; O -0.98 0.87 -1.76; O 1.14 -1.68 -1.09; Zn 0.26 2.32 -0.92; O 1.51 -0.28 2.14; In -0.84 -1.11 -2.24; In 2.45 -1.20 0.51; O -2.45 1.15 1.07; O 2.80 0.89 0.19; O 0.56 2.41 1.65; Ga -2.60 1.46 -0.70; O -1.83 -1.63 2.02; O 1.71 1.79 -2.12; Ga 2.27 1.56 1.89; O -2.68 -2.07 -0.84", "imaginary_wavenumber_cm⁻¹": 122}, "end": {"hydrogen_is": "H on metal", "hydrogen": [{"nearest_O_Å": 2.282, "its_metals": "In at 1.78 Å (5 O), Zn at 1.88 Å (4 O)", "Bader_charge_e": -0.41}]}, "end_over_the_start_eV": {"r²SCAN": 0.96, "HSE06": 0.94, "DD-PBE0": 0.94, "HISS": 0.98, "HSE06, relaxed": 0.95}, "barrier_eV": {"r²SCAN": 1.39, "HSE06": 1.35, "DD-PBE0": 1.36, "HISS": 1.41, "HSE06, relaxed": 1.35}, "barrier's_range_across_methods": {"eV": 0.06, "percent_of_their_mean": 4}, "zero-point_change_eV": -0.03, "rates": {"100 °C": {"prefactor_THz": 28.0, "log10_of_the_rate_per_second": {"r²SCAN": -5.3, "HSE06": -4.8, "DD-PBE0": -4.9, "HISS": -5.6, "HSE06, relaxed": -4.8}, "range_in_decades": 0.8, "H's_rate_over_D's": 1.3}, "250 °C": {"prefactor_THz": 26.0, "log10_of_the_rate_per_second": {"r²SCAN": 0.0, "HSE06": 0.4, "DD-PBE0": 0.4, "HISS": -0.1, "HSE06, relaxed": 0.4}, "range_in_decades": 0.6, "H's_rate_over_D's": 1.2}, "400 °C": {"prefactor_THz": 25.0, "log10_of_the_rate_per_second": {"r²SCAN": 3.0, "HSE06": 3.3, "DD-PBE0": 3.3, "HISS": 2.9, "HSE06, relaxed": 3.3}, "range_in_decades": 0.4, "H's_rate_over_D's": 1.2}}}]}], "note_on_the_runs": "A run of rough relaxations has up to four, with the time of all and the steps of the longest.", "run_times": ["rough r²SCAN relaxations of a search, in our DFT code, 17 runs (169 atoms): 105 to 657 s each on 8 vCPUs (AMD EPYC).", "rough r²SCAN bands, with their saddles and descents, in our DFT code, 45 runs (169 atoms): 224 to 2,441 s each on 8 vCPUs (AMD EPYC).", "r²SCAN saddle search and single point, in our DFT code, 6 runs (169 atoms): 231 to 420 s each on 8 vCPUs (AMD EPYC).", "single points in HSE06, DD-PBE0, HISS, with the search for lower states, in our DFT code, 10 runs (169 atoms): 37 to 66 s each on one H200.", "HSE06 saddle search and single point, in our DFT code, 5 runs (169 atoms): 28 to 35 s each on one H200.", "r²SCAN relaxation and single point, in our DFT code, 5 runs (169 atoms): 157 to 249 s each on 8 vCPUs (AMD EPYC).", "HSE06 relaxation and single point, in our DFT code, 5 runs (169 atoms): 21 to 31 s each on one H200.", "the whole cell's rough r²SCAN force constants, by finite differences, in our DFT code, 7 runs (169 atoms): 162 to 209 s each on one H200."]}